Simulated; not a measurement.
{"formula": "Sc3Ni3Al", "space_group": "Cmcm", "property": "electric field gradients and quadrupole couplings", "method": {"name": "r²SCAN", "program": "our DFT code", "known_error": "In our tests on 74 crystals, 83 quadrupole couplings of various elements lay typically 10% from the measured ones, and within 25% four times in five, though small ones can be far off."}, "notes": ["The gradients are for atoms at rest. Vzz is the tensor's principal value of largest size. A coupling is the size of eQVzz/h, for the isotope's tabulated quadrupole moment Q (Stone, IAEA, INDC(NDS)-0833, 2021). A site's number counts its element's sites in the structure's order."], "caution": "Some of these results are doubtful; see the notes after them.", "structure": {"cell": {"a": 4.084, "b": 9.132, "c": 12.136}, "sites": [["Sc", "4c", 0, 0.0182, 0.25], ["Sc", "8f", 0, 0.299, 0.1064], ["Ni", "4c", 0, 0.7327, 0.25], ["Ni", "8f", 0, 0.4124, 0.5906], ["Al", "4a", 0, 0, 0]], "relaxed_in": "r²SCAN", "starting_structure": "a calculated one from the Alexandria database"}, "values": {"sites": {"Sc1": {"Vzz_1e21_V_per_m2": -0.71, "asymmetry": 0.08, "isotope": "45Sc", "quadrupole_coupling_size_MHz": 3.78, "highest_NQR_line_MHz": 0.81}, "Sc2": {"Vzz_1e21_V_per_m2": 1.96, "asymmetry": 0.06, "isotope": "45Sc", "quadrupole_coupling_size_MHz": 10.4, "highest_NQR_line_MHz": 2.23}, "Ni1": {"Vzz_1e21_V_per_m2": 2.15, "asymmetry": 0.04, "isotope": "61Ni", "quadrupole_coupling_size_MHz": 8.41, "highest_NQR_line_MHz": 4.21}, "Ni2": {"Vzz_1e21_V_per_m2": 5.6, "asymmetry": 0.14, "isotope": "61Ni", "quadrupole_coupling_size_MHz": 21.9, "highest_NQR_line_MHz": 11.0}, "Al": {"Vzz_1e21_V_per_m2": 4.16, "asymmetry": 0.46, "Vzz_axis": "at 89° to its shortest bond (to Ni)", "isotope": "27Al", "quadrupole_coupling_size_MHz": 14.7, "highest_NQR_line_MHz": 4.26}}}, "ground_state": {"method": "r²SCAN", "program": "our DFT code", "energy_above_hull_meV_per_atom": 29, "magnetic_order": "none"}, "notes_on_the_results": {"notes": ["By Löwdin's projections, Al's p orbital along the axis of Vzz holds 0.86 electrons, and the two across it 0.99 each on average. These counts move charge from anions to cations, so they compare only between sites with like neighbours, and to about 0.03 electron. In our tests an imbalance of under 0.2 electron followed the gradient poorly.", "The gradient at Ni1 and Ni2 is less sure than the known error says. In our repeats of gradients over 0.3 × 10²¹ V/m² that passed our other checks, our DFT code's and VASP's sizes differed by over a quarter at 17 of 48 sites of Ni and 12 of 44 of Ir, against 4% of all others.", "At Sc1, Sc2, Ni1 and Ni2, a coarser mesh of k-points may change the gradient by up to a quarter, or by 0.04 × 10²¹ V/m² where it is small."]}, "run_times": {"this_property": ["Our DFT code, r²SCAN single point with electric field gradients, 2 runs (14 atoms): 13 s (384 k-points) and 28 s (882 k-points) on 16 vCPUs (AMD EPYC).", "Our DFT code, r²SCAN single point (14 atoms, 384 k-points): 22 s on 16 vCPUs (AMD EPYC).", "Together these used 17 vCPU-minutes."]}}